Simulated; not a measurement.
{"step": "CH3Cl* → CH3* + Cl*", "face": "Cu(111)", "about": "Part of a network of reactions for the thermal atomic layer deposition of Cu on itself. The slab was cut from the crystal at rev-vdW-DF2's lattice (a = 3.608 Å), and is 6.2 Å thick, with its lowest 50% of atoms held. In rev-vdW-DF2's tests of this slab with Cl, CO and an adatom, a finer k-mesh than the energies' moved an energy of adsorption by up to 0.02 eV (1.4%), a wider cell (where the site was the same) by 0.03 eV (2.2%), and more held layers by 0.04 eV (3.0%), where the percentages are of those energies' mean size.", "method": "Plane-wave PAW DFT in our DFT code. rev-vdW-DF2 made the structures and vibrations, from starts that learned potentials proposed, and r²SCAN+rVV10, optB88-vdW and RPBE are single points on those structures. optB88-vdW is close kin to rev-vdW-DF2, so their agreement shows little, and RPBE has no dispersion, so it binds large fragments too weakly. A star marks what is adsorbed. Each fragment is alone in its cell on a clean face, where a film that grows is crowded and rough. Energies are electronic, with no zero-point energy unless they say so. The slab is Cu64, with its lowest 32 atoms held, in a cell of 0.90 nm² by 22.5 Å, with a dipole correction. Its k-mesh is 2×2 shifted for structures and 4×4 shifted for energies, which are extrapolated from a Gaussian smearing of 0.2 eV. Each energy had a search for lower electronic states. rev-vdW-DF2's also tested for a magnet, and the other methods have spin only where it found one. Wavenumbers are with the slab held still, so by the reduced mass the stretch of a bond to one of its atoms is too low, by up to about half where that atom is much the lighter. Reactants and products are each at their lowest found, and apart, from runs that aren't among those timed here. Free molecules and solids were relaxed in rev-vdW-DF2 too, in cells and meshes of their own, and each method has one cutoff for them and the slab. Atoms count as bonded within 1.22 times the sum of their covalent radii plus 0.1 Å, and hollows of different stacking aren't told apart.", "search": "The learned potential PET-MAD began 18 scans and 40 guesses with the bonds half made, and refined the lowest, which it also tried at 24 other places. Another learned potential climbed from 32 copies of the lowest tops. DFT tried 3 of the lowest paths, and a lower one may exist. Moves between sites and conformers are taken to be faster than the step. One calculator jumped between all these structures, which is the likely cause of any warning on its trajectory's energy.", "known_errors": ["Against 15 barriers of small molecules on Ru, Rh, Ir and NiAl, derived from measurements (three are those of functionals that match molecular beams, one of them RPBE), the mean absolute error was 0.41 eV (46% of the mean size) in rev-vdW-DF2, 0.50 (55%) in r²SCAN+rVV10, 0.35 (39%) in optB88-vdW and 0.16 (18%) in RPBE. On average rev-vdW-DF2 put the 7 from the gas 0.56 eV (77%) too low, the 5 splittings on the surface 0.29 eV (31%) too low and the 3 recombinations 0.28 eV (22%) too high. In rev-vdW-DF2, 29 differences between them of over 0.2 eV (0.87 on average) were 58% off, and 86% had the right sign. So rev-vdW-DF2 missed our pass mark (0.2 eV and 25%, with differences under 50% off and 85% right in sign). RPBE met it. Trends between faces are barely tested. No measured case had a halogen, a precursor or a large ligand, or was on Mo or a silicide.", "A random 162 steps were searched again on PET-MAD alone, about three times as hard and from another seed. In rev-vdW-DF2 its top was over 0.1 eV lower (about 14% of a typical barrier) in 24, and that much higher in 11. Only 10 of the lower ones were converged saddles that lead to the products, and those were at most 0.5 eV lower.", "As a test of the program alone, VASP made r²SCAN+rVV10 single points on the same structures for 1099 steps of smaller fragments without spin. Its barriers differed from our DFT code's by a mean 0.004 eV (0.6% of their mean size), and by at most 0.03."], "outcome": "The top is a saddle that was converged on DFT's forces, with a negative curvature along its mode. DFT relaxations from its two sides gave the structures before and after it. Those could stop at 0.05 eV/Å, so either may be a shelf and no true minimum.", "top_above_the_reactants_eV": {"rev-vdW-DF2": 0.8, "r²SCAN+rVV10": 0.58, "optB88-vdW": 0.78, "RPBE": 0.85, "range": "0.27 eV, 36% of their mean size (0.22 eV without RPBE)"}, "top_above_the_free_molecule_eV": {"rev-vdW-DF2": 0.48, "r²SCAN+rVV10": 0.13, "optB88-vdW": 0.41, "RPBE": 1.05, "range": "0.92 eV, 178% of their mean size (0.35 eV without RPBE)", "signs": "agree"}, "reaction_energy_eV": {"rev-vdW-DF2": -0.8, "r²SCAN+rVV10": -1.23, "optB88-vdW": -0.73, "RPBE": -0.44, "range": "0.79 eV, 99% of their mean size (0.50 eV without RPBE)", "signs": "agree"}, "rates": {"about": "By transition-state theory, at kT/h over the highest in free energy of the top and the two sides, with no tunnelling, diffusion or count of equivalent paths. Where two fragments meet, a constant is per site, and is to be multiplied by both coverages. The adsorbate's atoms vibrate harmonically on a rigid slab, with imaginary modes and those under 50 cm⁻¹ raised to that, which understates the entropy of what is loosely bound.", "°C": [200, 300, 400], "forward": {"rev-vdW-DF2_zero_point_change_to_the_top_eV": -0.13, "rev-vdW-DF2_prefactor_over_the_top_at_300_°C_per_s": "1.5e+13", "log10_rate_constant_per_s": {"rev-vdW-DF2": [5.9, 7.2, 8.2], "r²SCAN+rVV10": [8.2, 9.2, 9.9], "optB88-vdW": [6.1, 7.4, 8.4], "RPBE": [5.4, 6.9, 7.9], "range": [2.8, 2.3, 2.0], "range_without_RPBE": [2.3, 2.0, 1.7]}}, "backward": {"rev-vdW-DF2_zero_point_change_to_the_top_eV": -0.04, "rev-vdW-DF2_prefactor_over_the_top_at_300_°C_per_s": "3.6e+14", "log10_rate_constant_per_s": {"rev-vdW-DF2": [-2.3, 0.8, 2.9], "r²SCAN+rVV10": [-4.4, -1.0, 1.4], "optB88-vdW": [-1.2, 1.6, 3.6], "RPBE": [1.1, 3.6, 5.3], "range": [5.5, 4.6, 3.9], "range_without_RPBE": [3.2, 2.6, 2.2]}}, "from_the_gas": {"about": "Of an ideal gas that is trapped at every collision, and then either leaves or takes this step, on 15 sites a nm².", "collisions_per_site_and_s_at_10_Pa": [11000.0, 10000.0, 9500.0], "log10_chance_per_collision": {"rev-vdW-DF2": [-5.8, -4.8, -4.1], "r²SCAN+rVV10": [-2.0, -1.7, -1.5], "optB88-vdW": [-5.0, -4.2, -3.6], "RPBE": [-11.9, -9.9, -8.4], "range": [9.9, 8.2, 6.9], "range_without_RPBE": [3.8, 3.1, 2.6]}}}, "in_rev-vdW-DF2": {"apart": {"CH3Cl*": "Cl to 1 Cu", "CH3*": "C to 3 Cu", "Cl*": "Cl to 3 Cu"}, "along_the_path": {"before": {"eV_against_the_top_on_the_structures_mesh": -0.8, "parting_C1–Cl5_Å": 1.81, "bonded": "Cl to 1 Cu"}, "top": {"eV_against_the_top_on_the_structures_mesh": 0.0, "parting_C1–Cl5_Å": 2.55, "bonded": "Cl to 3 Cu"}, "after": {"eV_against_the_top_on_the_structures_mesh": -1.62, "parting_C1–Cl5_Å": 4.3, "bonded": "C to 3 Cu; Cl to 3 Cu"}}, "at_the_top": {"bonds_to_the_slab_Å": {"Cl5–Cu(s)": [2.4, 2.45, 2.45]}, "own_bonds_Å": {"C1–H2": 1.09, "C1–H3": 1.09, "C1–H4": 1.09}, "bader_charge_e": -0.36, "bader_charges_e": {"C1": -0.06, "H2": 0.06, "H3": 0.05, "H4": 0.05, "Cl5": -0.46}, "work_function_eV": {"clean": 5.02, "with_it": 4.63}, "d_band_centre_of_the_bonded_atoms_when_clean_eV": -2.44, "moment_of_the_cell_μB": 0.65, "largest_move_of_a_slab_atom_Å": 0.06, "wavenumbers_cm-1": "205i 35 44 55 79 84 172 425 457 763 1363 1364 3025 3198 3203", "structure_Å": "C1 0.00 0.00 3.83; H2 -0.62 -0.35 4.65; H3 -0.06 1.04 3.52; H4 0.87 -0.58 3.53; Cl5 -1.47 -0.86 1.93; Cu(s) -1.53 -2.40 0.03; Cu(s) -2.84 -0.13 0.03; Cu(s) -0.21 -0.12 0.02"}}, "notes": ["In RPBE the reactant lies above the free molecule at this structure, so that method's rates here mean little.", "No barrier was sought between the gas and its adsorbed state."], "run_times": ["a search for a fragment's poses with the learned potential PET-MAD (69 atoms): 128 s on 16 vCPUs (Intel Xeon).", "a search for a step's saddles with the learned potential PET-MAD (69 atoms): 1,055 s on 16 vCPUs (AMD EPYC).", "rev-vdW-DF2 search for a saddle and its ends in our DFT code, with the learned potential PET-MAD choosing the steps, 3 runs (69 atoms): 412 to 2,539 s each on 16 vCPUs (AMD EPYC, Intel Xeon).", "rev-vdW-DF2 relaxation of a slab in our DFT code (64 atoms): 33 s on 16 vCPUs (AMD EPYC).", "rev-vdW-DF2 single point on a slab in our DFT code, with a search for lower electronic states, 3 runs (64 to 69 atoms): 61 to 1,232 s each on 16 vCPUs (AMD EPYC, Intel Xeon).", "r²SCAN+rVV10 single point on a slab in our DFT code, with a search for lower electronic states (64 atoms): 156 s on 16 vCPUs (AMD EPYC).", "optB88-vdW single point on a slab in our DFT code, with a search for lower electronic states (64 atoms): 51 s on 16 vCPUs (AMD EPYC).", "RPBE single point on a slab in our DFT code, with a search for lower electronic states (64 atoms): 42 s on 16 vCPUs (AMD EPYC).", "searches for saddles and their ends with a learned potential, and not DFT (69 atoms): 22 s on one shared H100.", "r²SCAN+rVV10 single point on a slab in our DFT code, with a search for lower electronic states, 2 runs (69 atoms): 265 to 268 s each on 32 vCPUs (AMD EPYC, Intel Xeon).", "optB88-vdW single point on a slab in our DFT code, with a search for lower electronic states, 2 runs (69 atoms): 169 to 564 s each on 32 vCPUs (AMD EPYC, Intel Xeon).", "RPBE single point on a slab in our DFT code, with a search for lower electronic states, 2 runs (69 atoms): 151 to 155 s each on 32 vCPUs (AMD EPYC, Intel Xeon).", "rev-vdW-DF2 force constants of an adsorbate by finite differences in our DFT code, 2 runs (69 atoms): 538 to 939 s each on 16 vCPUs (AMD EPYC, Intel Xeon).", "rev-vdW-DF2 single point on a slab in our DFT code, with a search for lower electronic states (69 atoms): 528 s on 32 vCPUs (Intel Xeon)."]}